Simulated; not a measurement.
{"formula": "Li4NiPd3O8", "space_group": "C2/m", "property": "effective masses", "method": {"name": "r²SCAN+U without spin–orbit coupling or phonons, as the bare bands' conductivity masses, averaged over each edge's carriers at 300 K", "program": "The DFT code and BoltzTraP2 26.3.1", "known_error": "We have no test on magnets, whose masses depend strongly on the functional and the U."}, "notes": ["A carrier's mass is the harmonic mean over directions.", "The distance to the next band is the least at one k-point, among the states within 0.1 eV of the edge.", "The moments are held in their order, which a real crystal may have lost at 300 K. Another order, even of nearly the same energy, can halve or double a heavy mass.", "The calculated cell is nearly 4 copies of a smaller one. That folds the bands, so the next band can be the same one, brought from another wavevector.", "These masses can depend strongly on the U, and with the same U two codes differed by a quarter in one of our tests. Real carriers in such a crystal may hop as small polarons, which are left out.", "The remaining notes are on the crystal's structure and ground state.", "In our tests on oxides of divalent Mn or Ni, the gap in r²SCAN with a U was mostly too narrow, by up to 1.8 eV.", "r²SCAN+U can choose the wrong magnetic order, or give one to a crystal that really has none."], "caution": "Some of these results are doubtful; see the notes after them.", "values": {"electron_mass_mₑ": 0.64, "electron_masses_by_direction_mₑ": {"at 17° from the normal to the bc plane": 0.38, "at 17° from c": 0.83, "along b": 1.2}, "electron_density_of_states_mass_mₑ": 0.7, "effective_density_of_conduction_states_at_300_K_per_cm3": 1.5e+19, "distance_to_the_next_conduction_band_of_its_spin_eV": 0.13, "hole_mass_mₑ": 2.3, "hole_masses_by_direction_mₑ": {"at 20° from [101]": 1.0, "along b": 4.2, "at 17° from [10−1]": 11}, "hole_density_of_states_mass_mₑ": 3.3, "effective_density_of_valence_states_at_300_K_per_cm3": 1.5e+20, "distance_to_the_next_valence_band_of_its_spin_eV": 0.07}, "structure": {"cell": {"a": 10.709, "b": 5.835, "c": 5.686, "beta": 118.8}, "sites": [["Li", "2a", 0, 0, 0], ["Li", "2b", 0, 0.5, 0], ["Li", "4f", 0.25, 0.25, 0.5], ["Ni", "2c", 0, 0, 0.5], ["Pd", "2d", 0, 0.5, 0.5], ["Pd", "4e", 0.25, 0.25, 0], ["O", "4i", 0.2093, 0, 0.1993], ["O", "4i", 0.2396, 0, 0.7433], ["O", "8j", 0.0339, 0.2576, 0.7719]], "relaxed_in": "r²SCAN+U (U = 2.4 eV on Ni)", "starting_structure": "a calculated one from the Alexandria database"}, "ground_state": {"method": "r²SCAN+U", "program": "dft", "energy_above_hull_meV_per_atom": 78, "magnetic_order": "antiferromagnetic"}, "notes_on_the_results": {"notes": ["The gap of these bands, 0.47 eV, is well under HSE06's, 1.53, but HSE06 can overstate the gaps of such compounds, so either may be the nearer.", "The real crystal may be a metal, without these band edges."]}, "run_times": {"this_property": ["r²SCAN+U single point with band energies, 5 runs (32 atoms, 128 k-points, spin-polarised): from 96 s (bands at 85 k-points) to 3.1 min (bands at 320 k-points) on 16 vCPUs (Intel Xeon), summing to 12 min.", "BoltzTraP2, band interpolation and Boltzmann transport (32 atoms, 12 bands, 596 irreducible k-points): 9 s on 4 vCPUs (AMD EPYC).", "Together these used 3.2 vCPU-hours."]}}